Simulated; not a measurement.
{"formula": "YScZn2", "space_group": "P4/mmm", "property": "Bader charges", "method": {"name": "r²SCAN, with Bader's analysis of the density", "program": "our DFT code", "known_error": "In our tests on over 100 crystals, our DFT code's and VASP's mean charges of an element differed by 0.01 e in the median, and by about 0.3 e at most, in perchlorates, where our DFT code's match a calculation with all the electrons."}, "notes": ["A Bader charge is not an oxidation state: in a salt it's usually smaller, and in an alloy it also counts how the atoms share the space.", "Our own script averages the atoms' charges, and gives any maximum of the density on a bond between two like atoms of a non-metal or metalloid to those atoms.", "Electrons between the atoms, as in an electride, count as an atom's unless the density has a maximum there."], "structure": {"cell": {"a": 3.444, "c": 6.903}, "sites": [["Y", "1a", 0, 0, 0], ["Sc", "1b", 0, 0, 0.5], ["Zn", "2h", 0.5, 0.5, 0.2791]], "relaxed_in": "r²SCAN", "starting_structure": "a calculated one from the Alexandria database"}, "values": {"mean_charges_e": {"Y": 1.47, "Sc": 1.45, "Zn": -1.46}, "mean_basin_volumes_Å3": {"Y": 17.5, "Sc": 12.4, "Zn": 26.0}}, "ground_state": {"method": "r²SCAN", "program": "our DFT code", "energy_above_hull_meV_per_atom": 4, "magnetic_order": "none"}, "run_times": {"this_property": ["Our DFT code, r²SCAN single point with Bader charges (4 atoms, 2,560 k-points): 23 s on 4 vCPUs (AMD EPYC)."]}}